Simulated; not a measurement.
{"formula": "Li2ZnSnSe4", "space_group": "Pc", "property": "point defect", "of": {"defect": "interstitial H"}, "method": {"name": "r²SCAN supercell at one k-point, searched from several starting structures in PBEsol, corrected for its size, and set against HSE06's band edges", "program": "VASP 6.6.1, with our DFT code for the band edges and the permittivity, and pydefect 0.10.1 for the correction"}, "notes": ["Charges from +1 to −1 were calculated, in a supercell of 48 atoms whose images lie 9.8 Å apart. There, at one mean-value k-point, away from Γ, VASP relaxed eleven defect structures with PBEsol, and then, with r²SCAN, the best at each charge that the defect held. A relaxation stops, often at its first step in the second functional, once it is predicted to gain under 4 meV more in the first or 8 meV in the second, and that gain is counted. One that runs out of steps may have up to 50 meV left. The size correction (after Kumagai and Oba) uses a static permittivity of 7.5 to 8.3 by axis.", "H₂ is taken as no richer than at 1000 K and 1 bar, and all else is at 0 K.", "Only its likeliest places were calculated, so a lower one may have been missed. Only the nearest neighbours are listed, so longer bonds may be left out. HSE06 often makes so wide a gap too narrow, by a few tenths of an eV or, in the widest, by over 2 eV, so levels may lie further from one edge or both than is given, and one just inside the true gap may be missed. The edges' error also passes into the formation energies of charged states, and of those with a shallow or localised carrier.", "The remaining notes are on the crystal's structure and ground state.", "The gap in r²SCAN is typically 20 to 30% too narrow, by our tests."], "caution": "Some of these results are doubtful; see the notes after them.", "structure": {"cell": {"a": 6.732, "b": 7.068, "c": 10.738, "beta": 128.78}, "sites": [["Li", "2a", 0, 0.1598, 0], ["Li", "2a", 0.2534, 0.335, 0.755], ["Zn", "2a", 0.7475, 0.3249, 0.2509], ["Sn", "2a", 0.4995, 0.1729, 0.5028], ["Se", "2a", 0.1166, 0.1822, 0.4982], ["Se", "2a", 0.382, 0.3277, 0.2515], ["Se", "2a", 0.6275, 0.1673, 0.0086], ["Se", "2a", 0.8689, 0.3455, 0.7507]], "relaxed_in": "r²SCAN", "starting_structure": "a measured one from the Crystallography Open Database"}, "values": {"host_band_gap_eV": 2.57, "stable_charges": [1, -1], "further_charges_may_be_stable": true, "transition_levels": [{"charges": "+1/-1", "above_valence_band_eV": 1.67, "below_conduction_band_eV": 0.9}], "formation_energy_with_fermi_level_at_valence_band_top_eV": {"+1": 0.27, "-1": 3.61}, "formation_energy_with_fermi_level_in_mid_gap_eV": 1.56, "growth_for_these_energies": {"favours_the_defect": "most", "chemical_potentials_from_elements_at_0_K_eV": {"H": -0.71}, "in_equilibrium_with": ["H₂ gas at 1000 K and 1 bar"]}}, "ground_state": {"method": "r²SCAN", "program": "our DFT code", "energy_above_hull_meV_per_atom": 0, "magnetic_order": "none"}, "notes_on_the_results": {"notes": ["Aligned by the mean electrostatic potential, HSE06's valence-band top lies 0.31 eV below r²SCAN's, and its conduction-band bottom 0.19 eV above r²SCAN's, whose gap is 2.07 eV with the supercell's settings. These values leave out spin–orbit coupling, which narrows the ground state's gap by 0.10 eV. Unless it is said below, a deep level stays put while those edges move, so its depth changes by that edge's shift.", "The level (+1/−1) takes more than one electron at once, but there the charge 0 lies 0.07 eV higher with its electron self-trapped (and its self-interaction taken out), so near that a negative U isn't shown.", "At a charge of +1, it has 1 Se at 1.51 Å. At a charge of −1, it has 1 Se at 1.51 Å, and one Se atom has moved 0.9 Å towards it.", "The following capture's numbers are only for information, and aren't settled, since one of its two states is never stable. At a charge of 0 the defect can capture a hole from the valence-band top, which frees 1.74 eV. The atoms then move, by 4.5 amu^½ Å in mass-weighted distance, and give 0.64 eV to phonons, so the emission peaks at 1.10 eV. Of that relaxation, 0.12 eV is the correction for the cell's size, mostly for the ions' polarisation beyond it. The motion and its forces are only those within the cell. By the forces that set off that motion, the phonons' mean energy is 26 meV, and so the Huang–Rhys factor is 24. That makes the band 0.31 eV wide at half its height in the cold, and 0.45 eV at 300 K. The two states' parabolas cross 0.48 eV up, which is the classical barrier to capture without light. Any error in HSE06's gap passes into these energies. This capture is at the level (+1/0), 1.74 eV above the valence-band top and 0.84 eV below the conduction-band bottom. That isn't among the levels above, since the state at a charge of 0 misses being stable by 0.07 eV where it comes nearest. In that state the electron traps itself. 30% of its orbital is on one Sn, with 57% in all on four Se nearby. The Sn's 4 bonds to Se, of 2.51 to 2.66 Å, lengthen by between 0.10 and 0.25 Å.", "H is bonded at −1 as it is at +1, so it isn't a hydride there, and the two electrons are on the host.", "With the Fermi level at the valence-band top, the formation energy is 2.01 eV at a charge of 0. By these runs that charge is never stable."], "on_the_method": {"known_error": "This sort of defect wasn't checked systematically, but donors' levels deeper than 0.1 eV were 0.4 eV from measured ones on average, and anion vacancies' 0.6 eV; formation energies were 0.5 eV off for Schottky and Frenkel pairs, nearly all in halides, and a like calculation of neutral oxygen vacancies was 0.8 eV off."}}, "run_times": {"this_property": ["Our DFT code, r²SCAN single point (16 atoms, 36 k-points): 26 s on 4 vCPUs (Intel Xeon).", "Our DFT code, HSE06 single point with band energies (16 atoms, 36 k-points, bands at 3 k-points): 4.6 min on 16 vCPUs (Intel Xeon).", "Our DFT code, r²SCAN single point with band energies (16 atoms, 54 k-points, bands at 4 k-points): 28 s on 4 vCPUs (Intel Xeon).", "Our DFT code, r²SCAN DFPT Γ-point phonons, permittivity and Born charges with their ground state (16 atoms, 36 k-points, further k-points of its own for the field's response): 2.0 min on 16 vCPUs (AMD EPYC).", "pydefect, finite-size charge corrections, 15 runs: 1 to 3 s each on 4 vCPUs, summing to 30 s.", "Its runs, timed or not, include those on the perfect crystal, and any on an element, but not those behind its hull of competing phases."]}}